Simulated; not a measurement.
{"formula": "CdInAsS", "space_group": "R3m", "property": "quasiparticle band gap", "method": {"name": "G₀W₀ from r²SCAN, without phonons or spin–orbit coupling, but for the values that name the coupling", "program": "dft", "known_error": "In our tests on 16 semiconductors with heavy atoms, none an oxide, G₀W₀ from r²SCAN missed the measured band gap by 0.2 eV on average without spin–orbit coupling, and by 0.13 with it."}, "notes": ["For the gap with spin–orbit coupling, each band edge is moved as the coupling moves it in r²SCAN.", "The DFT code gives the quasiparticle levels, and our own scripts extrapolate them in plane waves and k-points and interpolate them onto a denser mesh of k-points."], "structure": {"cell": {"a": 4.232, "c": 20.628}, "sites": [["Cd", "3a", 0, 0, 0], ["In", "3a", 0, 0, 0.4981], ["As", "3a", 0, 0, 0.8733], ["S", "3a", 0, 0, 0.3753]], "relaxed_in": "r²SCAN+rVV10", "starting_structure": "a calculated one, made by putting other elements into a structure from the Materials Project or the Crystallography Open Database and relaxing it with the learned potential PET-OMat"}, "values": {"band_gap_eV": 1.02, "gap_type": "direct", "valence_top_at": "Γ", "conduction_bottom_at": "Γ", "least_direct_gap_eV": 1.02, "numerical_error_eV": 0.07, "quasiparticle_weight_at_valence_top": 0.75, "quasiparticle_weight_at_conduction_bottom": 0.78, "gap_between_the_same_states_in_r²SCAN_eV": 0.57, "gap_between_the_same_states_with_bare_exchange_eV": 5.3, "band_gap_with_spin_orbit_eV": 0.91, "least_direct_gap_with_spin_orbit_eV": 0.91}, "ground_state": {"method": "r²SCAN+rVV10", "program": "dft", "energy_above_hull_meV_per_atom": 20, "band_gap_eV": 0.53, "magnetic_order": "none"}, "notes_on_the_results": {"notes": ["G₀W₀ starts from r²SCAN without rVV10, whose gap on this structure is 0.57 eV.", "On 256 k-points, with the screening and the empty bands cut off at 100 eV, G₀W₀'s gap is an unconverged 0.92 eV. Extrapolating the mesh, from 108 and 256 points, changes that by +0.05 eV. Extrapolating the basis, by runs with harder PAW files and cutoffs of up to 400 eV on a coarser mesh, and by a remainder that is fitted to higher cutoffs in small cells, changes it by +0.06 eV. The numerical error is about ±0.07 eV, mostly from the basis."]}, "run_times": {"this_property": ["G₀W₀@r²SCAN quasiparticle energies with their ground state, 6 runs (4 atoms): from 5 s (4 k-points, 269 bands, 100 eV screening cutoff) to 29 s (4 k-points, 1,968 bands, 400 eV screening cutoff) on 4 vCPUs, summing to 92 s.", "G₀W₀@r²SCAN quasiparticle energies with their ground state (4 atoms, 256 k-points, 269 bands, 100 eV screening cutoff): 19 s on 16 vCPUs (AMD EPYC).", "r²SCAN+rVV10 single point with band energies, 2 runs (4 atoms, 242 k-points): 6 s (bands at 23 k-points) and 8 s (bands at 22 k-points) on 4 vCPUs.", "r²SCAN single point, 2 runs (4 atoms): 3 s (108 k-points) and 4 s (392 k-points) on 4 vCPUs.", "r²SCAN single point with band energies, 4 runs (4 atoms, 242 k-points): from 5 s (bands at 19 k-points) to 9 s (bands at 150 k-points) on 4 vCPUs (Intel Xeon), summing to 28 s.", "r²SCAN+SOC single point with band energies (4 atoms, 196 k-points, with a search for the band edges over many further k-points): 11 s on 4 vCPUs (AMD EPYC 9R05).", "Together these used 15 vCPU-minutes."]}}